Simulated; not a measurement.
{"material": "amorphous Al₅₉Si₄₁ oxide", "family": "silicate glasses and oxynitrides", "design": {"base": "Si", "second": "Al", "second_percent": 59, "third": null, "third_percent": 0, "fourth": null, "fourth_percent": 0, "nitrogen": 0}, "nominal_atomic_percent": {"Al": 21.81, "O": 63.03, "Si": 15.16}, "method": "The learned potential PET-MAD-S 1.6 cooled 6 melts of about 100 atoms (starting temperature 3800 to 4400 K) at 83 to 97 K/ps, with its pressure corrected to DFT's, to 45% of their starting temperature, and then to 300 K in a few ps. r²SCAN+rVV10 then relaxed each glass's atoms and volume at 0 K. Springs kept the hot anions from pairing. So fast a quench leaves more disorder than a real glass has, and the composition may really crystallise or unmix. VASP then calculated the cells in r²SCAN+rVV10 at one k-point, without spin. A learned potential proposes how the ions follow a strain or a field, and directions in which it slides are pinned. That can leave one cell's modulus a fifth too high. The moduli are Voigt's averages, an upper bound. Neighbours are counted within 1.32 times the cation's usual distance to its three nearest anions, and their means are over the cations. The mean bond length averages each kind of bond's median. The formation energy is from the elements' crystals and molecules, with no correction. The electrons' responses are plain r²SCAN's. The spectrum is of independent electrons on a finer mesh, with the empty bands raised by HSE06's shift. Tauc's line is fitted where α is 30,000 to 200,000 per cm, and no gap is given where it ends well below the cells' lowest transitions. The index is at 633 nm, from ε∞ in a finite field, with that spectrum's dispersion.", "check_against_measurements": {"summary": "Against measurements on dense films and bulk glasses of oxides and oxynitrides, this method's mean error, and its root-mean-square error in a change, were: density 1% low and 5% (45 cases); Young's modulus 18% low and 21% (29 cases); index 1% high and 3% (34 cases); dielectric constant κ 3% low and 37% (76 cases); Tauc gap 13% low and 23% (31 cases, and 1 with no value). Over amorphous materials of all sorts, they were 1% high and 2% for 50 bond lengths, and 1% high and 13% for 53 coordination numbers. No formation energy or thermal conductivity was compared.", "properties": {"density": {"bar": "met", "least_change_taken_as_resolved": "12%"}, "Young's modulus": {"bar": "missed, with an error in a change of 21% (23% among films), against a bar of 11% and 64% for predicting no change", "least_change_taken_as_resolved": "26%"}, "refractive index": {"bar": "missed, with an error in a change of 4.1% among films, against a bar of 3.5% and 19% for predicting no change", "least_change_taken_as_resolved": "7%"}, "dielectric constant κ": {"bar": "missed, with an error in a change of 37% (45% among films), against a bar of 15% and 90% for predicting no change", "least_change_taken_as_resolved": "57%"}, "Tauc gap": {"bar": "missed, with an error in a change of 23%, against a bar of 9% and 39% for predicting no change", "least_change_taken_as_resolved": "26%"}, "mean bond length": {"bar": "missed, with an error in a change of 2.7% among films, against a bar of 2% and 22% for predicting no change", "least_change_taken_as_resolved": "4%"}, "mean coordination number": {"bar": "missed, with an error in a change of 13% (15% among films), against a bar of 10% and 69% for predicting no change", "least_change_taken_as_resolved": "17%"}}}, "density_g_per_cm3": {"mean": 2.709, "standard_error": 0.033, "cells": 6}, "youngs_modulus_gpa": {"mean": 103.368, "standard_error": 5.081, "cells": 6}, "refractive_index": {"mean": 1.576, "standard_error": 0.006, "cells": 4}, "static_dielectric_constant": {"mean": 6.331, "standard_error": 0.205, "cells": 4}, "tauc_gap_ev": {"mean": 6.141, "standard_error": 0.072, "cells": 4}, "mean_coordination": {"mean": 4.265, "standard_error": 0.033, "cells": 6}, "mean_bond_length_angstrom": {"mean": 1.732, "standard_error": 0.004, "cells": 6}, "formation_energy_ev_per_atom": {"mean": -3.069, "standard_error": 0.005, "cells": 6}, "neighbours": {"Al": {"O": {"number": 4.447, "median_distance_angstrom": 1.8}}, "O": {"Al": {"number": 1.545, "median_distance_angstrom": 1.8}, "Si": {"number": 0.958, "median_distance_angstrom": 1.621}}, "Si": {"O": {"number": 4.0, "median_distance_angstrom": 1.621}}}, "spectrum": {"note": "Near and below the gap it includes the defect states that so fast a quench leaves.", "photon_energy_ev": [5.1, 5.6, 6.1, 6.6, 7.1, 7.6, 8.1, 8.6, 9.1], "epsilon_2": [0.0, 0.004, 0.011, 0.055, 0.144, 0.26, 0.458, 0.645, 0.821]}, "notes_on_the_results": {"remarks": ["HSE06's highest filled and lowest empty levels at Γ, which may be a defect's, lie 6.08, 5.48, 5.80, 4.96 eV apart in the cells. It puts the six levels on each side of the gap 1.14 eV further apart, on average, than r²SCAN does.", "Tauc's line is fitted to the cells' mean r²SCAN spectrum of independent electrons, raised by that much, where α is 30,000 to 200,000 cm⁻¹. α first reaches 10,000 cm⁻¹ at 6.55 eV and 100,000 cm⁻¹ at 8.10 eV.", "The cells' own indices are 1.578, 1.571, 1.592, 1.563, and those cells' mean density is 2.693 g/cm³."]}, "run_times": ["melt and quench on the learned potential PET-MAD-S 1.6 (with VASP's single points, to correct its pressure), 4 runs (100 atoms): 6,080 to 8,054 s each on 4 vCPUs (AMD EPYC).", "r²SCAN+rVV10 relaxation in VASP, 6 runs (100 to 103 atoms): 155 to 364 s each on 16 vCPUs (AMD EPYC).", "r²SCAN response to a field in VASP, 4 runs (100 to 103 atoms): 439 to 1,642 s each on 16 vCPUs (AMD EPYC, Intel Xeon).", "r²SCAN+rVV10 force constants in VASP, 4 runs (100 to 103 atoms): 349 to 525 s each on 16 vCPUs (AMD EPYC, Intel Xeon).", "r²SCAN+rVV10 elastic constants in VASP, 6 runs (100 to 103 atoms): 542 to 925 s each on 16 vCPUs (AMD EPYC).", "HSE06 levels in VASP, 4 runs (100 to 103 atoms): 79 to 111 s each on 16 vCPUs (AMD EPYC, Intel Xeon).", "r²SCAN optical spectrum in VASP, 4 runs (100 to 103 atoms): 299 to 485 s each on 16 vCPUs (AMD EPYC).", "melt and quench on the learned potential PET-MAD-S 1.6, 2 runs (100 to 103 atoms): 3,908 to 9,399 s each on 4 vCPUs (AMD EPYC, Intel Xeon)."]}